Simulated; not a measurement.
{"formula": "La2ZrIr4Ge3", "space_group": "P-4m2", "property": "Mössbauer parameters", "of": {"nucleus": "193Ir"}, "method": {"name": "r²SCAN", "program": "dft", "known_error": "These runs use's own PAW data, which differ from the ground state's."}, "notes": ["Spin–orbit coupling is left out, which can move the gradients at and beside Ir. In our tests it moved some heavy elements' by next to nothing, and Bi's in Bi₂Se₃ by over half."], "values": {"sites": {"Ir1": {"isomer_shift_mm_per_s": -0.38, "quadrupole_splitting_mm_per_s": 1.73, "Vzz_1e21_V_per_m2": 11.2, "asymmetry": 0, "Vzz_axis": "along c"}, "Ir2": {"isomer_shift_mm_per_s": -0.44, "quadrupole_splitting_mm_per_s": 0.87, "Vzz_1e21_V_per_m2": 5.62, "asymmetry": 0, "Vzz_axis": "along c"}, "Ir3": {"isomer_shift_mm_per_s": 1.19, "quadrupole_splitting_mm_per_s": 6.27, "Vzz_1e21_V_per_m2": 40.7, "asymmetry": 0.02, "Vzz_axis": "at right angles to c"}}, "mean_isomer_shift_mm_per_s": 0.39}, "structure": {"cell": {"a": 4.213, "c": 10.947}, "sites": [["La", "2g", 0, 0.5, 0.2632], ["Zr", "1a", 0, 0, 0], ["Ir", "1c", 0.5, 0.5, 0.5], ["Ir", "1d", 0, 0, 0.5], ["Ir", "2g", 0, 0.5, 0.8518], ["Ge", "1b", 0.5, 0.5, 0], ["Ge", "2g", 0, 0.5, 0.6229]], "relaxed_in": "r²SCAN", "starting_structure": "a calculated one from the Alexandria database"}, "ground_state": {"method": "r²SCAN", "program": "dft", "energy_above_hull_meV_per_atom": 6, "magnetic_order": "none"}, "notes_on_the_results": {"notes": ["The parameters are for atoms at rest. Velocities are for the γ ray of 73 keV. The splitting has the sign of eQVzz, for the ground level's tabulated quadrupole moment Q of +751 mb (Stone, IAEA, INDC(NDS)-0833, 2021). A site's number counts its element's sites in the structure's order.", "By Löwdin's projections in the DFT code, Ir1's d orbitals hold 8.08 electrons, and dxy + dx²−y² − (dxz + dyz)/2 − dz² is −0.20, with z along the axis of Vzz; Ir2's d orbitals hold 8.06 electrons, and dxy + dx²−y² − (dxz + dyz)/2 − dz² is −0.15, with z along the axis of Vzz; Ir3's d orbitals hold 8.09 electrons, and dxy + dx²−y² − (dxz + dyz)/2 − dz² is −0.01, with z along the axis of Vzz. These counts move charge from anions to cations, so they compare only between sites with like neighbours, and to about 0.03 electron. A positive imbalance makes Vzz more positive, but uneven p orbitals, which aren't counted, often outweigh it.", "The isomer shift is against Ir metal, from the density at the nucleus by a straight line that is fitted to the measured shifts of 7 sites. So few sites make the known error itself unsure, and five of them are complex ions, which we calculated in salts of our own choice."]}, "run_times": {"this_property": ["r²SCAN single point with electric field gradients (10 atoms, 1,960 k-points): 78 s on 4 vCPUs (Intel Xeon).", "r²SCAN single point with electric field gradients on a coarser k-mesh as a check (10 atoms, 968 k-points): 1.9 min on 4 vCPUs (Intel Xeon).", "r²SCAN single point (10 atoms, 432 k-points): 44 s on 4 vCPUs (AMD EPYC).", "Together these used 16 vCPU-minutes."]}}